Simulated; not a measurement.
{"series": "Cu adatoms on faces of Mo", "what_changes": "the face", "about": "These values are gathered from the members' own records, and the series may have further members that aren't given here. A pair of members is compared in the methods that have both. The methods disagree on it if two put it in opposite orders, each by more than any stated margin, and it's otherwise too close to tell if one is within that margin. Signs are counted likewise. A percentage is null where the mean size is within the margin. Agreement between methods doesn't show that they're right.", "quantities": [{"quantity": "barrier for hopping, in the easiest direction, in eV", "methods_and_checks": ["Plane-wave PAW in the DFT code. Sites and paths were searched on a learned potential that was corrected to each member's first method, and were converged in every semilocal one, while any hybrid's values are single points. A barrier for hopping is the highest saddle on the lowest route that was found from the adatom's lowest site to a copy of it, less that site's energy. On flat faces, mostly of metals, r²SCAN+rVV10's barriers have a median error of 26% against 87 measurements, which misses our mark of 20%."], "members": [{"member": "Mo(100)", "note": "Its own record lists a doubt.", "PBEsol": 0.827, "r²SCAN+rVV10": 0.767, "RPBE": 0.587}, {"member": "Mo(110)", "r²SCAN+rVV10": 0.264, "PBEsol": 0.268, "RPBE": 0.207}, {"member": "Mo(211)", "note": "Its own record lists a doubt.", "r²SCAN+rVV10": 0.349, "PBEsol": 0.324, "RPBE": 0.266}], "agreement": {"margin": 0.02, "all methods": {"on_each_member's_sign": {"agree": 3, "disagree": 0}, "on_each_pair's_order": {"agree": 3, "disagree": 0}}, "r²SCAN+rVV10 against PBEsol": {"on_each_member's_sign": {"agree": 3, "disagree": 0}, "on_each_pair's_order": {"agree": 3, "disagree": 0}, "mean_difference": -0.013, "mean_absolute_difference_as_percent_of_the_mean_size": 6.3, "mean_absolute_difference_in_changes_between_members_as_percent_of_their_mean_size": 15.2}, "RPBE against PBEsol": {"on_each_member's_sign": {"agree": 3, "disagree": 0}, "on_each_pair's_order": {"agree": 3, "disagree": 0}, "mean_difference": -0.12, "mean_absolute_difference_as_percent_of_the_mean_size": 25.3, "mean_absolute_difference_in_changes_between_members_as_percent_of_their_mean_size": 32.6}}}, {"quantity": "barrier for hopping, in any other direction, in eV", "methods_and_checks": ["Plane-wave PAW in the DFT code. Sites and paths were searched on a learned potential that was corrected to each member's first method, and were converged in every semilocal one, while any hybrid's values are single points. A barrier for hopping is the highest saddle on the lowest route that was found from the adatom's lowest site to a copy of it, less that site's energy. On flat faces, mostly of metals, r²SCAN+rVV10's barriers have a median error of 26% against 87 measurements, which misses our mark of 20%."], "members": [{"member": "Mo(100)", "note": "Its own record lists a doubt.", "PBEsol": 0.881, "r²SCAN+rVV10": 0.798, "RPBE": 0.587}, {"member": "Mo(211)", "note": "Its own record lists a doubt.", "r²SCAN+rVV10": 1.128, "PBEsol": 1.113, "RPBE": 0.838}], "agreement": {"margin": 0.02, "all methods": {"on_each_member's_sign": {"agree": 2, "disagree": 0}, "on_each_pair's_order": {"agree": 1, "disagree": 0}}, "r²SCAN+rVV10 against PBEsol": {"on_each_member's_sign": {"agree": 2, "disagree": 0}, "on_each_pair's_order": {"agree": 1, "disagree": 0}, "mean_difference": -0.034, "mean_absolute_difference_as_percent_of_the_mean_size": 4.9, "mean_absolute_difference_in_changes_between_members_as_percent_of_their_mean_size": 42.2}, "RPBE against PBEsol": {"on_each_member's_sign": {"agree": 2, "disagree": 0}, "on_each_pair's_order": {"agree": 1, "disagree": 0}, "mean_difference": -0.285, "mean_absolute_difference_as_percent_of_the_mean_size": 28.5, "mean_absolute_difference_in_changes_between_members_as_percent_of_their_mean_size": 8.2}}}, {"quantity": "barrier for exchange with a surface atom, in eV", "methods_and_checks": ["Plane-wave PAW in the DFT code. Sites and paths were searched on a learned potential that was corrected to each member's first method, and were converged in every semilocal one, while any hybrid's values are single points. In an exchange the adatom takes a surface atom's place, and that atom becomes the adatom. On flat faces, mostly of metals, r²SCAN+rVV10's barriers have a median error of 26% against 87 measurements, which misses our mark of 20%."], "members": [{"member": "Mo(100)", "note": "Its own record lists a doubt.", "PBEsol": 1.125, "r²SCAN+rVV10": 1.257, "RPBE": 1.094}, {"member": "Mo(211)", "note": "Its own record lists a doubt.", "r²SCAN+rVV10": 1.732, "PBEsol": 1.655, "RPBE": 1.542}], "agreement": {"margin": 0.02, "all methods": {"on_each_member's_sign": {"agree": 2, "disagree": 0}, "on_each_pair's_order": {"agree": 1, "disagree": 0}}, "r²SCAN+rVV10 against PBEsol": {"on_each_member's_sign": {"agree": 2, "disagree": 0}, "on_each_pair's_order": {"agree": 1, "disagree": 0}, "mean_difference": 0.104, "mean_absolute_difference_as_percent_of_the_mean_size": 7.5, "mean_absolute_difference_in_changes_between_members_as_percent_of_their_mean_size": 10.4}, "RPBE against PBEsol": {"on_each_member's_sign": {"agree": 2, "disagree": 0}, "on_each_pair's_order": {"agree": 1, "disagree": 0}, "mean_difference": -0.072, "mean_absolute_difference_as_percent_of_the_mean_size": 5.2, "mean_absolute_difference_in_changes_between_members_as_percent_of_their_mean_size": 15.5}}}, {"quantity": "adsorption energy, in eV", "methods_and_checks": ["Plane-wave PAW in the DFT code. Sites and paths were searched on a learned potential that was corrected to each member's first method, and were converged in every semilocal one, while any hybrid's values are single points. An adsorption energy is from the clean slab and the free atom, and is negative where the atom binds. Against 26 measured adsorption energies of metal atoms, nearly all on metals, r²SCAN+rVV10's median error is 26% (0.53 eV; always guessing the measured median gives 15%), and it binds too strongly in 21. That misses our mark of 10%."], "members": [{"member": "Mo(100)", "note": "Its own record lists a doubt.", "PBEsol": -4.173, "r²SCAN+rVV10": -4.122, "RPBE": -3.197}, {"member": "Mo(110)", "r²SCAN+rVV10": -3.744, "PBEsol": -3.727, "RPBE": -2.93}, {"member": "Mo(211)", "note": "Its own record lists a doubt.", "r²SCAN+rVV10": -4.184, "PBEsol": -4.171, "RPBE": -3.255}], "agreement": {"margin": 0.02, "all methods": {"on_each_member's_sign": {"agree": 3, "disagree": 0}, "on_each_pair's_order": {"agree": 2, "disagree": 0, "too_close_to_tell": 1}}, "r²SCAN+rVV10 against PBEsol": {"on_each_member's_sign": {"agree": 3, "disagree": 0}, "on_each_pair's_order": {"agree": 2, "disagree": 0, "too_close_to_tell": 1}, "mean_difference": 0.007, "mean_absolute_difference_as_percent_of_the_mean_size": 0.7, "mean_absolute_difference_in_changes_between_members_as_percent_of_their_mean_size": 15.2}, "RPBE against PBEsol": {"on_each_member's_sign": {"agree": 3, "disagree": 0}, "on_each_pair's_order": {"agree": 2, "disagree": 0, "too_close_to_tell": 1}, "mean_difference": 0.896, "mean_absolute_difference_as_percent_of_the_mean_size": 22.3, "mean_absolute_difference_in_changes_between_members_as_percent_of_their_mean_size": 40.1}}}]}